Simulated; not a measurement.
{"formula": "CaRu2P2", "space_group": "I4/mmm", "property": "plasma frequency and Fermi velocity", "method": {"name": "r²SCAN", "program": "The DFT code and BoltzTraP2 26.3.1", "known_error": "In our tests on 28 metals, its plasma frequencies missed the measured ones by 13% in the median and were mostly too high, most of all in the magnets Fe and FeSn, at 1.7 and 2.6 times the measured."}, "notes": ["BoltzTraP2 interpolated the bands from 264 irreducible k-points. The sums over the Fermi surface are at 300 K, without spin–orbit coupling. The plasma frequency is Drude's, unscreened. All electrons are taken to have one mean free path λ, which isn't calculated. Correlations that make electrons heavier are left out."], "values": {"plasma_frequency_eV": 4.21, "rms_fermi_velocity_1e5_m_per_s": 6.63, "resistivity_times_mean_free_path_1e-16_ohm_m2": 18.6, "lowest_plasma_frequency_eV": 3.85, "highest_plasma_frequency_eV": 4.84, "resistivity_times_mean_free_path_along_best_axis_1e-16_ohm_m2": 14.4, "resistivity_times_mean_free_path_along_worst_axis_1e-16_ohm_m2": 21.8}, "structure": {"cell": {"a": 4.046, "c": 9.887}, "sites": [["Ca", "2a", 0, 0, 0], ["Ru", "4d", 0, 0.5, 0.25], ["P", "4e", 0, 0, 0.365]], "relaxed_in": "r²SCAN", "starting_structure": "a calculated one from the Materials Project"}, "ground_state": {"method": "r²SCAN", "program": "dft", "energy_above_hull_meV_per_atom": 0, "magnetic_order": "none"}, "notes_on_the_results": {"notes": ["The plasma frequency is 3.85 eV in the ab plane and 4.84 along c, with a root mean square of 4.21.", "The resistivity times λ is 21.8 × 10⁻¹⁶ Ω m² in the ab plane and 14.4 along c, with a harmonic mean of 18.6."]}, "run_times": {"this_property": ["r²SCAN single point with band energies, 3 runs (5 atoms, 576 k-points): from 6 s (bands at 89 k-points) to 10 s (bands at 320 k-points) on 4 vCPUs (AMD EPYC), summing to 26 s.", "BoltzTraP2, band interpolation and Boltzmann transport, 2 runs (5 atoms, 4 bands): 6 s (264 irreducible k-points) and 8 s (89 irreducible k-points) on 4 vCPUs (Intel Xeon).", "Together these used 2.7 vCPU-minutes."]}}